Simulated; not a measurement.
{"series": "A free film of HfO2 with faces that come from the fluorite cube's {110}, 8 layers of cations thick, at its crystal's own lattice, with 1 × (O replaced by NH) on each face of the cell", "what_changes": "the phase and its face", "about": "These values are gathered from the members' own records, and the series may have further members that aren't given here. A pair of members is compared in the methods that have both. The methods disagree on it if two put it in opposite orders, each by more than any stated margin, and it's otherwise too close to tell if one is within that margin. Signs are counted likewise. A percentage is null where the mean size is within the margin. Agreement between methods doesn't show that they're right.", "quantities": [{"quantity": "the mean surface energy of its two faces, against free NH3 and H2O at 0 K, in J/m²", "methods_and_checks": ["Single points, in VASP unless another code is named, on r²SCAN+rVV10 structures that the learned potential PET-MAD searched, at 0 K with static nuclei. One-shot HSE06 is HSE06's energy and levels on r²SCAN+rVV10's orbitals, without self-consistency. It hasn't been checked against measurements. A search with twice the effort, from another seed, found a lower form, by over 0.02 J/m², in 3 of 34 films with an ending or moved ions that keep their phase. The largest gain was 0.09 J/m², or 8% of their mean surface energy. The records give the forms so found, but a film with no such start may have missed as much."], "members": [{"member": "monoclinic (P2₁/c), (-101)", "r²SCAN+rVV10": 2.288, "r²SCAN": 2.062, "PBEsol": 1.911, "LDA": 2.124, "one-shot HSE06": 1.882, "HSE06": 1.875}, {"member": "monoclinic (P2₁/c), (011)", "r²SCAN+rVV10": 2.403, "r²SCAN": 2.187, "PBEsol": 2.032, "LDA": 2.241, "one-shot HSE06": 2.017, "HSE06": 2.013}, {"member": "monoclinic (P2₁/c), (110)", "r²SCAN+rVV10": 2.388, "r²SCAN": 2.165, "PBEsol": 1.977, "LDA": 2.158, "one-shot HSE06": 1.979, "HSE06": 1.972}, {"member": "polar orthorhombic (Pca2₁), (011)", "note": "A film that we count as having left this phase is 0.30 J/m² lower in r²SCAN+rVV10. Its faces have over 11 μC/cm² of uncancelled charge. Any faces with which it leaves its phase are passed over, so its faces needn't be those that it has at other thicknesses. The bare film that its change counts from is only metastable, 0.36 J/m² over one that has left the phase, in r²SCAN+rVV10."}, {"member": "polar orthorhombic (Pca2₁), (101)", "note": "A film that we count as having left this phase is 0.07 J/m² lower in r²SCAN+rVV10. Its faces have over 11 μC/cm² of uncancelled charge. The bare film that its change counts from is only metastable, 0.27 J/m² over one that has left the phase, in r²SCAN+rVV10."}, {"member": "polar orthorhombic (Pca2₁), (110)", "r²SCAN+rVV10": 2.563, "r²SCAN": 2.326, "PBEsol": 2.134, "LDA": 2.318, "one-shot HSE06": 2.135, "HSE06": 2.127}, {"member": "tetragonal (P4₂/nmc), (100)", "note": "A film that we count as having left this phase is 0.15 J/m² lower in r²SCAN+rVV10. Any faces with which it leaves its phase are passed over, so its faces needn't be those that it has at other thicknesses.", "r²SCAN+rVV10": 2.312, "r²SCAN": 2.063, "PBEsol": 1.869, "LDA": 2.14, "one-shot HSE06": 1.871, "HSE06": 1.867}, {"member": "tetragonal (P4₂/nmc), (112)", "note": "A film that we count as having left this phase is 0.14 J/m² lower in r²SCAN+rVV10. Any faces with which it leaves its phase are passed over, so its faces needn't be those that it has at other thicknesses. The bare film that its change counts from is only metastable, 0.30 J/m² over one that has left the phase, in r²SCAN+rVV10.", "r²SCAN+rVV10": 2.413, "r²SCAN": 2.163, "PBEsol": 1.964, "LDA": 2.223, "one-shot HSE06": 1.961, "HSE06": 1.955}], "agreement": {"margin": 0.02, "all methods": {"on_each_member's_sign": {"agree": 6, "disagree": 0}, "on_each_pair's_order": {"agree": 10, "disagree": 1, "too_close_to_tell": 4}}, "r²SCAN against r²SCAN+rVV10": {"on_each_member's_sign": {"agree": 6, "disagree": 0}, "on_each_pair's_order": {"agree": 11, "disagree": 0, "too_close_to_tell": 4}, "mean_difference": -0.233, "mean_absolute_difference_as_percent_of_the_mean_size": 9.8, "mean_absolute_difference_in_changes_between_members_as_percent_of_their_mean_size": 15.3}, "PBEsol against r²SCAN+rVV10": {"on_each_member's_sign": {"agree": 6, "disagree": 0}, "on_each_pair's_order": {"agree": 11, "disagree": 1, "too_close_to_tell": 3}, "mean_difference": -0.413, "mean_absolute_difference_as_percent_of_the_mean_size": 17.3, "mean_absolute_difference_in_changes_between_members_as_percent_of_their_mean_size": 35.8}, "LDA against r²SCAN+rVV10": {"on_each_member's_sign": {"agree": 6, "disagree": 0}, "on_each_pair's_order": {"agree": 11, "disagree": 0, "too_close_to_tell": 4}, "mean_difference": -0.194, "mean_absolute_difference_as_percent_of_the_mean_size": 8.1, "mean_absolute_difference_in_changes_between_members_as_percent_of_their_mean_size": 37.3}, "one-shot HSE06 against r²SCAN+rVV10": {"on_each_member's_sign": {"agree": 6, "disagree": 0}, "on_each_pair's_order": {"agree": 11, "disagree": 0, "too_close_to_tell": 4}, "mean_difference": -0.42, "mean_absolute_difference_as_percent_of_the_mean_size": 17.6, "mean_absolute_difference_in_changes_between_members_as_percent_of_their_mean_size": 26.8}, "HSE06 against r²SCAN+rVV10": {"on_each_member's_sign": {"agree": 6, "disagree": 0}, "on_each_pair's_order": {"agree": 11, "disagree": 0, "too_close_to_tell": 4}, "mean_difference": -0.426, "mean_absolute_difference_as_percent_of_the_mean_size": 17.8, "mean_absolute_difference_in_changes_between_members_as_percent_of_their_mean_size": 26.9}}}, {"quantity": "the film's energy over the compound's usual crystal, against free NH3 and H2O at 0 K, in meV per cation", "methods_and_checks": ["Single points, in VASP unless another code is named, on r²SCAN+rVV10 structures that the learned potential PET-MAD searched, at 0 K with static nuclei. One-shot HSE06 is HSE06's energy and levels on r²SCAN+rVV10's orbitals, without self-consistency. It hasn't been checked against measurements. A search with twice the effort, from another seed, found a lower form, by over 0.02 J/m², in 3 of 34 films with an ending or moved ions that keep their phase. The largest gain was 0.09 J/m², or 8% of their mean surface energy. The records give the forms so found, but a film with no such start may have missed as much."], "members": [{"member": "monoclinic (P2₁/c), (-101)", "r²SCAN+rVV10": 619.3, "r²SCAN": 558.0, "PBEsol": 517.2, "LDA": 574.8, "one-shot HSE06": 509.2, "HSE06": 507.5}, {"member": "monoclinic (P2₁/c), (011)", "r²SCAN+rVV10": 698.9, "r²SCAN": 635.9, "PBEsol": 590.9, "LDA": 651.7, "one-shot HSE06": 586.6, "HSE06": 585.4}, {"member": "monoclinic (P2₁/c), (110)", "r²SCAN+rVV10": 705.7, "r²SCAN": 639.7, "PBEsol": 584.3, "LDA": 637.7, "one-shot HSE06": 584.7, "HSE06": 582.7}, {"member": "polar orthorhombic (Pca2₁), (011)", "note": "A film that we count as having left this phase is 0.30 J/m² lower in r²SCAN+rVV10. Its faces have over 11 μC/cm² of uncancelled charge. Any faces with which it leaves its phase are passed over, so its faces needn't be those that it has at other thicknesses. The bare film that its change counts from is only metastable, 0.36 J/m² over one that has left the phase, in r²SCAN+rVV10.", "r²SCAN+rVV10": 800.8, "r²SCAN": 744.8, "PBEsol": 684.4, "LDA": 736.9, "one-shot HSE06": 695.4, "HSE06": 693.5}, {"member": "polar orthorhombic (Pca2₁), (101)", "note": "A film that we count as having left this phase is 0.07 J/m² lower in r²SCAN+rVV10. Its faces have over 11 μC/cm² of uncancelled charge. The bare film that its change counts from is only metastable, 0.27 J/m² over one that has left the phase, in r²SCAN+rVV10.", "r²SCAN+rVV10": 835.9, "r²SCAN": 781.0, "PBEsol": 721.3, "LDA": 774.0, "one-shot HSE06": 729.9, "HSE06": 728.0}, {"member": "polar orthorhombic (Pca2₁), (110)", "r²SCAN+rVV10": 774.2, "r²SCAN": 723.9, "PBEsol": 667.4, "LDA": 708.4, "one-shot HSE06": 679.5, "HSE06": 677.9}, {"member": "tetragonal (P4₂/nmc), (100)", "note": "A film that we count as having left this phase is 0.15 J/m² lower in r²SCAN+rVV10. Any faces with which it leaves its phase are passed over, so its faces needn't be those that it has at other thicknesses.", "r²SCAN+rVV10": 791.2, "r²SCAN": 739.5, "PBEsol": 671.2, "LDA": 728.4, "one-shot HSE06": 692.3, "HSE06": 690.3}, {"member": "tetragonal (P4₂/nmc), (112)", "note": "A film that we count as having left this phase is 0.14 J/m² lower in r²SCAN+rVV10. Any faces with which it leaves its phase are passed over, so its faces needn't be those that it has at other thicknesses. The bare film that its change counts from is only metastable, 0.30 J/m² over one that has left the phase, in r²SCAN+rVV10.", "r²SCAN+rVV10": 812.4, "r²SCAN": 761.3, "PBEsol": 692.1, "LDA": 745.2, "one-shot HSE06": 711.7, "HSE06": 709.3}], "agreement": {"margin": 3.0, "all methods": {"on_each_member's_sign": {"agree": 8, "disagree": 0}, "on_each_pair's_order": {"agree": 27, "disagree": 1}}, "r²SCAN against r²SCAN+rVV10": {"on_each_member's_sign": {"agree": 8, "disagree": 0}, "on_each_pair's_order": {"agree": 28, "disagree": 0}, "mean_difference": -56.8, "mean_absolute_difference_as_percent_of_the_mean_size": 7.5, "mean_absolute_difference_in_changes_between_members_as_percent_of_their_mean_size": 8.4}, "PBEsol against r²SCAN+rVV10": {"on_each_member's_sign": {"agree": 8, "disagree": 0}, "on_each_pair's_order": {"agree": 27, "disagree": 1}, "mean_difference": -114.0, "mean_absolute_difference_as_percent_of_the_mean_size": 15.1, "mean_absolute_difference_in_changes_between_members_as_percent_of_their_mean_size": 10.1}, "LDA against r²SCAN+rVV10": {"on_each_member's_sign": {"agree": 8, "disagree": 0}, "on_each_pair's_order": {"agree": 27, "disagree": 1}, "mean_difference": -60.2, "mean_absolute_difference_as_percent_of_the_mean_size": 8.0, "mean_absolute_difference_in_changes_between_members_as_percent_of_their_mean_size": 11.6}, "one-shot HSE06 against r²SCAN+rVV10": {"on_each_member's_sign": {"agree": 8, "disagree": 0}, "on_each_pair's_order": {"agree": 27, "disagree": 0, "too_close_to_tell": 1}, "mean_difference": -106.0, "mean_absolute_difference_as_percent_of_the_mean_size": 14.1, "mean_absolute_difference_in_changes_between_members_as_percent_of_their_mean_size": 11.7}, "HSE06 against r²SCAN+rVV10": {"on_each_member's_sign": {"agree": 8, "disagree": 0}, "on_each_pair's_order": {"agree": 27, "disagree": 0, "too_close_to_tell": 1}, "mean_difference": -108.0, "mean_absolute_difference_as_percent_of_the_mean_size": 14.3, "mean_absolute_difference_in_changes_between_members_as_percent_of_their_mean_size": 11.6}}}, {"quantity": "the film's gap, in eV", "methods_and_checks": ["Single points, in VASP unless another code is named, on r²SCAN+rVV10 structures that the learned potential PET-MAD searched, at 0 K with static nuclei. One-shot HSE06 is HSE06's energy and levels on r²SCAN+rVV10's orbitals, without self-consistency. The crystals' ionisation energies in HSE06, one-shot or self-consistent, against 9 from photoemission on oxides and GaN: 7% off on average (our mark is 10%), and 3 are too large in size; the changes between them are 71% off (mark 50%), and 24 of 27 go the right way. This missed our marks. A search with twice the effort, from another seed, found a lower form, by over 0.02 J/m², in 3 of 34 films with an ending or moved ions that keep their phase. The largest gain was 0.09 J/m², or 8% of their mean surface energy. The records give the forms so found, but a film with no such start may have missed as much. With hydrogen on the faces, the levels depend on which of several nearly tied arrangements is lowest. In 33 of our first 94 watered films with several forms, those within 0.1 eV of each other differed by over 0.5 eV in the vacuum's step, and by up to 1.9 eV, or 30% of an ionisation energy. One-shot gaps are wider than self-consistent ones by 10% in TiO2, 32% in CeO2, and within 5% of them in our other compounds that had both."], "members": [{"member": "monoclinic (P2₁/c), (-101)", "r²SCAN+rVV10": 3.89, "one-shot HSE06": 4.83, "HSE06": 4.72}, {"member": "monoclinic (P2₁/c), (011)", "r²SCAN+rVV10": 4.4, "one-shot HSE06": 5.4, "HSE06": 5.29}, {"member": "monoclinic (P2₁/c), (110)", "r²SCAN+rVV10": 3.98, "one-shot HSE06": 4.88, "HSE06": 4.77}, {"member": "polar orthorhombic (Pca2₁), (011)", "note": "A film that we count as having left this phase is 0.30 J/m² lower in r²SCAN+rVV10. Its faces have over 11 μC/cm² of uncancelled charge. Any faces with which it leaves its phase are passed over, so its faces needn't be those that it has at other thicknesses. The bare film that its change counts from is only metastable, 0.36 J/m² over one that has left the phase, in r²SCAN+rVV10.", "r²SCAN+rVV10": 3.29, "one-shot HSE06": 4.36, "HSE06": 4.16}, {"member": "polar orthorhombic (Pca2₁), (101)", "note": "A film that we count as having left this phase is 0.07 J/m² lower in r²SCAN+rVV10. Its faces have over 11 μC/cm² of uncancelled charge. The bare film that its change counts from is only metastable, 0.27 J/m² over one that has left the phase, in r²SCAN+rVV10.", "r²SCAN+rVV10": 2.71, "one-shot HSE06": 3.7, "HSE06": 3.5}, {"member": "polar orthorhombic (Pca2₁), (110)", "r²SCAN+rVV10": 4.06, "one-shot HSE06": 4.86, "HSE06": 4.78}, {"member": "tetragonal (P4₂/nmc), (100)", "note": "A film that we count as having left this phase is 0.15 J/m² lower in r²SCAN+rVV10. Any faces with which it leaves its phase are passed over, so its faces needn't be those that it has at other thicknesses.", "r²SCAN+rVV10": 4.34, "one-shot HSE06": 5.4, "HSE06": 5.19}, {"member": "tetragonal (P4₂/nmc), (112)", "note": "A film that we count as having left this phase is 0.14 J/m² lower in r²SCAN+rVV10. Any faces with which it leaves its phase are passed over, so its faces needn't be those that it has at other thicknesses. The bare film that its change counts from is only metastable, 0.30 J/m² over one that has left the phase, in r²SCAN+rVV10.", "r²SCAN+rVV10": 4.35, "one-shot HSE06": 5.4, "HSE06": 5.25}], "agreement": {"margin": 0.05, "all methods": {"on_each_member's_sign": {"agree": 8, "disagree": 0}, "on_each_pair's_order": {"agree": 22, "disagree": 0, "too_close_to_tell": 6}}, "one-shot HSE06 against r²SCAN+rVV10": {"on_each_member's_sign": {"agree": 8, "disagree": 0}, "on_each_pair's_order": {"agree": 22, "disagree": 0, "too_close_to_tell": 6}, "mean_difference": 0.976, "mean_absolute_difference_as_percent_of_the_mean_size": 25.2, "mean_absolute_difference_in_changes_between_members_as_percent_of_their_mean_size": 16.3}, "HSE06 against r²SCAN+rVV10": {"on_each_member's_sign": {"agree": 8, "disagree": 0}, "on_each_pair's_order": {"agree": 24, "disagree": 0, "too_close_to_tell": 4}, "mean_difference": 0.83, "mean_absolute_difference_as_percent_of_the_mean_size": 21.4, "mean_absolute_difference_in_changes_between_members_as_percent_of_their_mean_size": 10.9}}}, {"quantity": "the crystal's ionisation energy through the film's faces, as their mean, in eV", "methods_and_checks": ["Single points, in VASP unless another code is named, on r²SCAN+rVV10 structures that the learned potential PET-MAD searched, at 0 K with static nuclei. One-shot HSE06 is HSE06's energy and levels on r²SCAN+rVV10's orbitals, without self-consistency. The crystals' ionisation energies in HSE06, one-shot or self-consistent, against 9 from photoemission on oxides and GaN: 7% off on average (our mark is 10%), and 3 are too large in size; the changes between them are 71% off (mark 50%), and 24 of 27 go the right way. This missed our marks. A search with twice the effort, from another seed, found a lower form, by over 0.02 J/m², in 3 of 34 films with an ending or moved ions that keep their phase. The largest gain was 0.09 J/m², or 8% of their mean surface energy. The records give the forms so found, but a film with no such start may have missed as much. With hydrogen on the faces, the levels depend on which of several nearly tied arrangements is lowest. In 33 of our first 94 watered films with several forms, those within 0.1 eV of each other differed by over 0.5 eV in the vacuum's step, and by up to 1.9 eV, or 30% of an ionisation energy. One-shot gaps are wider than self-consistent ones by 10% in TiO2, 32% in CeO2, and within 5% of them in our other compounds that had both."], "members": [{"member": "monoclinic (P2₁/c), (-101)", "r²SCAN+rVV10": 6.4, "one-shot HSE06": 7.14, "HSE06": 7.09}, {"member": "monoclinic (P2₁/c), (011)", "r²SCAN+rVV10": 6.4, "one-shot HSE06": 7.14, "HSE06": 7.06}, {"member": "monoclinic (P2₁/c), (110)", "r²SCAN+rVV10": 5.91, "one-shot HSE06": 6.64, "HSE06": 6.56}, {"member": "polar orthorhombic (Pca2₁), (011)", "note": "A film that we count as having left this phase is 0.30 J/m² lower in r²SCAN+rVV10. Its faces have over 11 μC/cm² of uncancelled charge. Any faces with which it leaves its phase are passed over, so its faces needn't be those that it has at other thicknesses. The bare film that its change counts from is only metastable, 0.36 J/m² over one that has left the phase, in r²SCAN+rVV10."}, {"member": "polar orthorhombic (Pca2₁), (101)", "note": "A film that we count as having left this phase is 0.07 J/m² lower in r²SCAN+rVV10. Its faces have over 11 μC/cm² of uncancelled charge. The bare film that its change counts from is only metastable, 0.27 J/m² over one that has left the phase, in r²SCAN+rVV10."}, {"member": "polar orthorhombic (Pca2₁), (110)", "r²SCAN+rVV10": 6.15, "one-shot HSE06": 6.9, "HSE06": 6.81}, {"member": "tetragonal (P4₂/nmc), (100)", "note": "A film that we count as having left this phase is 0.15 J/m² lower in r²SCAN+rVV10. Any faces with which it leaves its phase are passed over, so its faces needn't be those that it has at other thicknesses.", "r²SCAN+rVV10": 6.4, "one-shot HSE06": 7.11, "HSE06": 7.03}, {"member": "tetragonal (P4₂/nmc), (112)", "note": "A film that we count as having left this phase is 0.14 J/m² lower in r²SCAN+rVV10. Any faces with which it leaves its phase are passed over, so its faces needn't be those that it has at other thicknesses. The bare film that its change counts from is only metastable, 0.30 J/m² over one that has left the phase, in r²SCAN+rVV10.", "r²SCAN+rVV10": 6.52, "one-shot HSE06": 7.23, "HSE06": 7.16}], "agreement": {"margin": 0.05, "all methods": {"on_each_member's_sign": {"agree": 6, "disagree": 0}, "on_each_pair's_order": {"agree": 12, "disagree": 0, "too_close_to_tell": 3}}, "one-shot HSE06 against r²SCAN+rVV10": {"on_each_member's_sign": {"agree": 6, "disagree": 0}, "on_each_pair's_order": {"agree": 12, "disagree": 0, "too_close_to_tell": 3}, "mean_difference": 0.73, "mean_absolute_difference_as_percent_of_the_mean_size": 11.6, "mean_absolute_difference_in_changes_between_members_as_percent_of_their_mean_size": 7.9}, "HSE06 against r²SCAN+rVV10": {"on_each_member's_sign": {"agree": 6, "disagree": 0}, "on_each_pair's_order": {"agree": 12, "disagree": 0, "too_close_to_tell": 3}, "mean_difference": 0.655, "mean_absolute_difference_as_percent_of_the_mean_size": 10.4, "mean_absolute_difference_in_changes_between_members_as_percent_of_their_mean_size": 9.7}}}, {"quantity": "the energy of the change from the bare film, against free NH3 and H2O at 0 K, in eV for each (O replaced by NH)", "methods_and_checks": ["Single points, in VASP unless another code is named, on r²SCAN+rVV10 structures that the learned potential PET-MAD searched, at 0 K with static nuclei. One-shot HSE06 is HSE06's energy and levels on r²SCAN+rVV10's orbitals, without self-consistency. It hasn't been checked against measurements. A search with twice the effort, from another seed, found a lower form, by over 0.02 J/m², in 3 of 34 films with an ending or moved ions that keep their phase. The largest gain was 0.09 J/m², or 8% of their mean surface energy. The records give the forms so found, but a film with no such start may have missed as much."], "members": [{"member": "monoclinic (P2₁/c), (-101)", "r²SCAN+rVV10": 0.948, "r²SCAN": 0.966, "PBEsol": 0.9, "LDA": 0.889, "one-shot HSE06": 0.886, "HSE06": 0.883}, {"member": "monoclinic (P2₁/c), (011)", "r²SCAN+rVV10": 0.976, "r²SCAN": 1.012, "PBEsol": 0.925, "LDA": 0.951, "one-shot HSE06": 0.937, "HSE06": 0.938}, {"member": "monoclinic (P2₁/c), (110)", "r²SCAN+rVV10": 1.153, "r²SCAN": 1.187, "PBEsol": 1.057, "LDA": 1.038, "one-shot HSE06": 1.095, "HSE06": 1.093}, {"member": "polar orthorhombic (Pca2₁), (011)", "note": "A film that we count as having left this phase is 0.30 J/m² lower in r²SCAN+rVV10. Its faces have over 11 μC/cm² of uncancelled charge. Any faces with which it leaves its phase are passed over, so its faces needn't be those that it has at other thicknesses. The bare film that its change counts from is only metastable, 0.36 J/m² over one that has left the phase, in r²SCAN+rVV10.", "r²SCAN+rVV10": 1.051, "r²SCAN": 1.088, "PBEsol": 0.931, "LDA": 0.918, "one-shot HSE06": 0.977, "HSE06": 0.974}, {"member": "polar orthorhombic (Pca2₁), (101)", "note": "A film that we count as having left this phase is 0.07 J/m² lower in r²SCAN+rVV10. Its faces have over 11 μC/cm² of uncancelled charge. The bare film that its change counts from is only metastable, 0.27 J/m² over one that has left the phase, in r²SCAN+rVV10.", "r²SCAN+rVV10": 0.945, "r²SCAN": 0.988, "PBEsol": 0.816, "LDA": 0.792, "one-shot HSE06": 0.878, "HSE06": 0.876}, {"member": "polar orthorhombic (Pca2₁), (110)", "r²SCAN+rVV10": 1.114, "r²SCAN": 1.148, "PBEsol": 1.029, "LDA": 1.014, "one-shot HSE06": 1.054, "HSE06": 1.052}, {"member": "tetragonal (P4₂/nmc), (112)", "note": "A film that we count as having left this phase is 0.14 J/m² lower in r²SCAN+rVV10. Any faces with which it leaves its phase are passed over, so its faces needn't be those that it has at other thicknesses. The bare film that its change counts from is only metastable, 0.30 J/m² over one that has left the phase, in r²SCAN+rVV10.", "r²SCAN+rVV10": 0.739, "r²SCAN": 0.747, "PBEsol": 0.591, "LDA": 0.704, "one-shot HSE06": 0.607, "HSE06": 0.607}], "agreement": {"margin": 0.03, "all methods": {"on_each_member's_sign": {"agree": 7, "disagree": 0}, "on_each_pair's_order": {"agree": 15, "disagree": 1, "too_close_to_tell": 5}}, "r²SCAN against r²SCAN+rVV10": {"on_each_member's_sign": {"agree": 7, "disagree": 0}, "on_each_pair's_order": {"agree": 18, "disagree": 0, "too_close_to_tell": 3}, "mean_difference": 0.03, "mean_absolute_difference_as_percent_of_the_mean_size": 3.0, "mean_absolute_difference_in_changes_between_members_as_percent_of_their_mean_size": 8.6}, "PBEsol against r²SCAN+rVV10": {"on_each_member's_sign": {"agree": 7, "disagree": 0}, "on_each_pair's_order": {"agree": 17, "disagree": 0, "too_close_to_tell": 4}, "mean_difference": -0.0967, "mean_absolute_difference_as_percent_of_the_mean_size": 9.8, "mean_absolute_difference_in_changes_between_members_as_percent_of_their_mean_size": 29.2}, "LDA against r²SCAN+rVV10": {"on_each_member's_sign": {"agree": 7, "disagree": 0}, "on_each_pair's_order": {"agree": 16, "disagree": 1, "too_close_to_tell": 4}, "mean_difference": -0.0886, "mean_absolute_difference_as_percent_of_the_mean_size": 9.0, "mean_absolute_difference_in_changes_between_members_as_percent_of_their_mean_size": 37.8}, "one-shot HSE06 against r²SCAN+rVV10": {"on_each_member's_sign": {"agree": 7, "disagree": 0}, "on_each_pair's_order": {"agree": 19, "disagree": 0, "too_close_to_tell": 2}, "mean_difference": -0.0703, "mean_absolute_difference_as_percent_of_the_mean_size": 7.1, "mean_absolute_difference_in_changes_between_members_as_percent_of_their_mean_size": 18.9}, "HSE06 against r²SCAN+rVV10": {"on_each_member's_sign": {"agree": 7, "disagree": 0}, "on_each_pair's_order": {"agree": 19, "disagree": 0, "too_close_to_tell": 2}, "mean_difference": -0.0719, "mean_absolute_difference_as_percent_of_the_mean_size": 7.3, "mean_absolute_difference_in_changes_between_members_as_percent_of_their_mean_size": 19.2}}}, {"quantity": "the mean surface stress, in N/m", "methods_and_checks": ["Single points, in VASP unless another code is named, on r²SCAN+rVV10 structures that the learned potential PET-MAD searched, at 0 K with static nuclei. One-shot HSE06 is HSE06's energy and levels on r²SCAN+rVV10's orbitals, without self-consistency. It hasn't been checked against measurements. A search with twice the effort, from another seed, found a lower form, by over 0.02 J/m², in 3 of 34 films with an ending or moved ions that keep their phase. The largest gain was 0.09 J/m², or 8% of their mean surface energy. The records give the forms so found, but a film with no such start may have missed as much."], "members": [{"member": "monoclinic (P2₁/c), (-101)", "r²SCAN+rVV10": 1.48}, {"member": "monoclinic (P2₁/c), (011)", "r²SCAN+rVV10": 0.73}, {"member": "monoclinic (P2₁/c), (110)", "r²SCAN+rVV10": -0.78}, {"member": "polar orthorhombic (Pca2₁), (011)", "note": "A film that we count as having left this phase is 0.30 J/m² lower in r²SCAN+rVV10. Its faces have over 11 μC/cm² of uncancelled charge. Any faces with which it leaves its phase are passed over, so its faces needn't be those that it has at other thicknesses. The bare film that its change counts from is only metastable, 0.36 J/m² over one that has left the phase, in r²SCAN+rVV10."}, {"member": "polar orthorhombic (Pca2₁), (101)", "note": "A film that we count as having left this phase is 0.07 J/m² lower in r²SCAN+rVV10. Its faces have over 11 μC/cm² of uncancelled charge. The bare film that its change counts from is only metastable, 0.27 J/m² over one that has left the phase, in r²SCAN+rVV10."}, {"member": "polar orthorhombic (Pca2₁), (110)", "r²SCAN+rVV10": -1.32}, {"member": "tetragonal (P4₂/nmc), (100)", "note": "A film that we count as having left this phase is 0.15 J/m² lower in r²SCAN+rVV10. Any faces with which it leaves its phase are passed over, so its faces needn't be those that it has at other thicknesses.", "r²SCAN+rVV10": 4.47}, {"member": "tetragonal (P4₂/nmc), (112)", "note": "A film that we count as having left this phase is 0.14 J/m² lower in r²SCAN+rVV10. Any faces with which it leaves its phase are passed over, so its faces needn't be those that it has at other thicknesses. The bare film that its change counts from is only metastable, 0.30 J/m² over one that has left the phase, in r²SCAN+rVV10.", "r²SCAN+rVV10": 2.77}]}, {"quantity": "the vacuum's level beside the polarisation's negative face, over that beside its positive one, in eV", "methods_and_checks": ["Single points, in VASP unless another code is named, on r²SCAN+rVV10 structures that the learned potential PET-MAD searched, at 0 K with static nuclei. One-shot HSE06 is HSE06's energy and levels on r²SCAN+rVV10's orbitals, without self-consistency. It hasn't been checked against measurements. A search with twice the effort, from another seed, found a lower form, by over 0.02 J/m², in 3 of 34 films with an ending or moved ions that keep their phase. The largest gain was 0.09 J/m², or 8% of their mean surface energy. The records give the forms so found, but a film with no such start may have missed as much. With hydrogen on the faces, the levels depend on which of several nearly tied arrangements is lowest. In 33 of our first 94 watered films with several forms, those within 0.1 eV of each other differed by over 0.5 eV in the vacuum's step, and by up to 1.9 eV, or 30% of an ionisation energy."], "members": [{"member": "polar orthorhombic (Pca2₁), (011)", "note": "A film that we count as having left this phase is 0.30 J/m² lower in r²SCAN+rVV10. Its faces have over 11 μC/cm² of uncancelled charge. Any faces with which it leaves its phase are passed over, so its faces needn't be those that it has at other thicknesses. The bare film that its change counts from is only metastable, 0.36 J/m² over one that has left the phase, in r²SCAN+rVV10.", "r²SCAN+rVV10": 1.29, "r²SCAN": 1.29, "PBEsol": 1.18, "LDA": 1.18}, {"member": "polar orthorhombic (Pca2₁), (101)", "note": "A film that we count as having left this phase is 0.07 J/m² lower in r²SCAN+rVV10. Its faces have over 11 μC/cm² of uncancelled charge. The bare film that its change counts from is only metastable, 0.27 J/m² over one that has left the phase, in r²SCAN+rVV10.", "r²SCAN+rVV10": 1.87, "r²SCAN": 1.88, "PBEsol": 1.73, "LDA": 1.75}], "agreement": {"margin": 0.05, "all methods": {"on_each_member's_sign": {"agree": 2, "disagree": 0}, "on_each_pair's_order": {"agree": 1, "disagree": 0}}, "r²SCAN against r²SCAN+rVV10": {"on_each_member's_sign": {"agree": 2, "disagree": 0}, "on_each_pair's_order": {"agree": 1, "disagree": 0}, "mean_difference": 0.005, "mean_absolute_difference_as_percent_of_the_mean_size": 0.3, "mean_absolute_difference_in_changes_between_members_as_percent_of_their_mean_size": 1.7}, "PBEsol against r²SCAN+rVV10": {"on_each_member's_sign": {"agree": 2, "disagree": 0}, "on_each_pair's_order": {"agree": 1, "disagree": 0}, "mean_difference": -0.125, "mean_absolute_difference_as_percent_of_the_mean_size": 7.9, "mean_absolute_difference_in_changes_between_members_as_percent_of_their_mean_size": 5.2}, "LDA against r²SCAN+rVV10": {"on_each_member's_sign": {"agree": 2, "disagree": 0}, "on_each_pair's_order": {"agree": 1, "disagree": 0}, "mean_difference": -0.115, "mean_absolute_difference_as_percent_of_the_mean_size": 7.3, "mean_absolute_difference_in_changes_between_members_as_percent_of_their_mean_size": 1.7}}}, {"quantity": "the polar shift in the film's middle, as a percentage of the crystal's", "methods_and_checks": ["Single points, in VASP unless another code is named, on r²SCAN+rVV10 structures that the learned potential PET-MAD searched, at 0 K with static nuclei. One-shot HSE06 is HSE06's energy and levels on r²SCAN+rVV10's orbitals, without self-consistency. It hasn't been checked against measurements. A search with twice the effort, from another seed, found a lower form, by over 0.02 J/m², in 3 of 34 films with an ending or moved ions that keep their phase. The largest gain was 0.09 J/m², or 8% of their mean surface energy. The records give the forms so found, but a film with no such start may have missed as much. With hydrogen on the faces, the levels depend on which of several nearly tied arrangements is lowest. In 33 of our first 94 watered films with several forms, those within 0.1 eV of each other differed by over 0.5 eV in the vacuum's step, and by up to 1.9 eV, or 30% of an ionisation energy."], "members": [{"member": "polar orthorhombic (Pca2₁), (011)", "note": "A film that we count as having left this phase is 0.30 J/m² lower in r²SCAN+rVV10. Its faces have over 11 μC/cm² of uncancelled charge. Any faces with which it leaves its phase are passed over, so its faces needn't be those that it has at other thicknesses. The bare film that its change counts from is only metastable, 0.36 J/m² over one that has left the phase, in r²SCAN+rVV10.", "r²SCAN+rVV10": 36.0}, {"member": "polar orthorhombic (Pca2₁), (101)", "note": "A film that we count as having left this phase is 0.07 J/m² lower in r²SCAN+rVV10. Its faces have over 11 μC/cm² of uncancelled charge. The bare film that its change counts from is only metastable, 0.27 J/m² over one that has left the phase, in r²SCAN+rVV10.", "r²SCAN+rVV10": 57.0}, {"member": "polar orthorhombic (Pca2₁), (110)", "r²SCAN+rVV10": 98.0}]}]}